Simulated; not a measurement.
{"title": "CHF₃ breaking its C–F bond, on bare Ru(0001)", "sort": "an etchant's dissociation", "process": "chemical etching, by neutral molecules or atoms in a vacuum, with no ions, light or solvent", "equation": "the surface + CHF₃(g) → CHF₂ (on 2 Ru) + F (on 1 Ru)", "notation": "A star marks an atom that is bound to the rest of the solid, a dot a dangling bond, and (g) one molecule or atom in the gas.", "surface": "bare Ru(0001).", "molecules": ["CHF₃, trifluoromethane"], "series": [{"series": "A molecule breaks one of its bonds on a bare surface (the surface: bare Ru(0001))", "what_changes": "the etchant", "here": "CHF₃"}, {"series": "A molecule breaks one of its bonds on a bare surface (the etchant: CHF₃)", "what_changes": "the surface and its site", "here": "bare Ru(0001)"}], "method": {"slab": "The slab was cut from the bulk crystal, with 4 atomic layers. The lowest 2 are held at the bulk's places. For this record DFT relaxed all but the 32 held atoms of the slab's 64 (Ru₆₄), in a periodic cell of 10.79 by 10.79 Å at 120° (1.01 nm²) that is 25 Å high.", "dft": "Plane-wave PAW DFT, with a cutoff of 570 eV (around which the plane waves fade out), a 3×3 mesh of k-points shifted from Γ by 0.5 and 0.5 of a step, Gaussian smearing of 0.2 eV and a dipole correction. Each gas is one molecule in a box, at the same cutoff. Structures were converged on r²SCAN+rVV10's own forces, to 0.03 eV/Å unless a doubt says otherwise, by our optimiser, in which a learned potential only chooses the next point. Each energy is then a single point with a search for lower electronic states, magnetic ones included. The values in rev-vdW-DF2 and RPBE are such single points on r²SCAN+rVV10's structures, and not those methods' own minima or saddles. RPBE has no dispersion term, so can put a state that dispersion binds, as it does a large adsorbed molecule, far too high.", "search": "Paths were searched with the potential PET-MAD (PET-MAD-S 1.6, learned from r²SCAN without spin), with D3(BJ) added. From 2 choices of reacting atoms it relaxed 112 poses with the bonds half made, tried to climb from 22 of them to saddles, and drove the bonds from 10 other starts, and found 16 paths, repeats included. The choices were of these sorts: with only F drawn to Ru; with F drawn to Ru and C to Ru. 6 of the lowest paths were then tried in DFT. The record gives one that runs downhill from the gas if there is one, and otherwise the lowest, preferring those without side reactions. Each saddle has a negative curvature in DFT, and was followed down on both sides. A lower path, or another reaction altogether, may exist. Any barrier between the gas and the path's start wasn't searched for in DFT. Beside those counts, a second search from 33 new starts, with another learned potential, offered DFT one further path. The lowest product was sought from poses of the whole gas, and then by 412 relaxations in another learned potential, with the fragments set down at random sites or as in like cases' products. DFT relaxed 4 of the forms that those searches gave. The times that are listed leave out those searches' runs on the potentials.", "zero_point_terms": "They are harmonic, from the vibrations of 6 atoms at and around the reacting bonds, with all the others held.", "warnings": "The optimiser's points go through the program's interface for dynamics, which can warn of a trajectory's energy whenever the search jumps to an unrelated structure. A real change of electronic state at a given structure shows against its single point, and is then listed as a doubt."}, "known_errors": ["This sort of step hasn't been checked against measurements. Where 17 saddles from the same search were set against experiments, mostly for small molecules on silicon and metals, r²SCAN+rVV10's energy from the gas was off by 0.38 eV on average (70% of their mean size), and too low in 16. In a related check of 14 measured bonds of H, O, Cl and I atoms to metals, r²SCAN+rVV10 overbound by a mean 12% (28% in the four with a halogen), where RPBE erred by 5%.", "In a random 44 steps with a whole barrier, a harder search from another seed moved that by a mean 0.04 eV (3%), and lowered no highest saddle by over 0.05 eV, but in two it found only a barrier 0.3 or 0.5 eV (5 or 48%) higher. Of eight with a partial or stray path, it lowered one by 1.05 eV (75% of those barriers' mean). Of 11 with no barrier, it gave a saddle in one. ", "Energies are electronic ones, extrapolated to no smearing, with no zero-point, thermal or entropy terms and no spin–orbit coupling. They hold for this slab and coverage, and the slab's size wasn't varied for this case."], "doubts": ["Some of these results are doubtful; see the notes after them."], "reacting_bonds": {"mechanism_searched": "One C–F bond parts. The halves were drawn towards open atoms of the surface, but are free to end anywhere, or to part further.", "site_and_mechanism": "with only F drawn to Ru", "bonds_to_break": ["F67–C65"], "pairs_that_the_search_drew_together": ["Ru49–F67"]}, "outcome": "One saddle was found on the path. The lowest product found with no other bond of the gas parted is CHF₂ (on 2 Ru) + F (on 3 Ru).", "values": [{"quantity": "barrier", "definition": "The energy of the saddle less that of the path's start.", "eV": {"r²SCAN+rVV10": 1.67, "rev-vdW-DF2": 1.6, "RPBE": 1.8}, "agreement": "The slab's 2 methods with dispersion span 0.07 eV, or 4% of r²SCAN+rVV10's value.", "zero_point_term_to_add_eV": {"r²SCAN+rVV10": -0.13}}, {"quantity": "saddle's energy from the gas", "definition": "The energy of the saddle less that of the reactants apart. It's negative where the saddle lies below the gas's level.", "eV": {"r²SCAN+rVV10": 1.4, "rev-vdW-DF2": 1.46, "RPBE": 2.04}, "agreement": "The slab's 2 methods with dispersion agree on the sign, and span 0.06 eV, or 4% of r²SCAN+rVV10's value. RPBE, without dispersion, has the same sign as r²SCAN+rVV10.", "zero_point_term_to_add_eV": {"r²SCAN+rVV10": -0.12}}, {"quantity": "reverse barrier", "definition": "The energy of the saddle less that of the path's end.", "eV": {"r²SCAN+rVV10": 2.19, "rev-vdW-DF2": 2.0, "RPBE": 1.73}, "agreement": "The slab's 2 methods with dispersion span 0.19 eV, or 9% of r²SCAN+rVV10's value.", "zero_point_term_to_add_eV": {"r²SCAN+rVV10": -0.06}}, {"quantity": "largest rise", "definition": "Each method's own largest rise from one state to a later one, between the reactants and the products, among the states that it calculated. In r²SCAN+rVV10 it's from the path's start to the saddle.", "eV": {"r²SCAN+rVV10": 1.67, "rev-vdW-DF2": 1.6, "RPBE": 2.04}, "agreement": "The slab's 2 methods with dispersion span 0.07 eV, or 4% of r²SCAN+rVV10's value.", "zero_point_term_to_add_eV": {"r²SCAN+rVV10": -0.13}}, {"quantity": "adsorption energy", "definition": "The energy of the path's start less that of the reactants apart. It's negative where the gas binds, before it reacts. Only places near the reacting sites were searched.", "eV": {"r²SCAN+rVV10": -0.28, "rev-vdW-DF2": -0.14, "RPBE": 0.23}, "agreement": "The slab's 2 methods with dispersion agree on the sign, and span 0.14 eV, or 50% of r²SCAN+rVV10's value. RPBE, without dispersion, has the opposite sign to r²SCAN+rVV10.", "zero_point_term_to_add_eV": {"r²SCAN+rVV10": 0.01}}, {"quantity": "reaction energy", "definition": "The energy of the path's end less that of the reactants apart. It's negative where the step releases energy. The product is the minimum in which this path ends, and may not be the lowest.", "eV": {"r²SCAN+rVV10": -0.8, "rev-vdW-DF2": -0.54, "RPBE": 0.31}, "agreement": "The slab's 2 methods with dispersion agree on the sign, and span 0.26 eV, or 32% of r²SCAN+rVV10's value. RPBE, without dispersion, has the opposite sign to r²SCAN+rVV10.", "zero_point_term_to_add_eV": {"r²SCAN+rVV10": -0.07}}, {"quantity": "reaction energy to the lowest product found", "definition": "The energy of the same bond's splitting, to the lowest product of a separate search over sites and conformers, which a learned potential proposed and DFT relaxed. No path to that product was calculated. This case's series take this value. In it C65 is bonded to H66, F68, F69 and Ru53; F67 is bonded to Ru54, Ru49 and Ru50.", "eV": {"r²SCAN+rVV10": -0.99, "rev-vdW-DF2": -0.7, "RPBE": 0.18}, "agreement": "The slab's 2 methods with dispersion agree on the sign, and span 0.29 eV, or 29% of r²SCAN+rVV10's value. RPBE, without dispersion, has the opposite sign to r²SCAN+rVV10."}], "rate_constants": {"about": "log₁₀ of rates in s⁻¹ over one saddle at one site, by harmonic transition-state theory. Each takes its method's energies, and r²SCAN+rVV10's quantum vibrations of the atoms that the zero-point terms cover, with those under 50 cm⁻¹ raised to that. The spread is that of the methods with dispersion. It isn't the whole error, since tunnelling, other paths, anharmonic motion and the other atoms' entropy are left out. None is given where a barrier is too low for the theory, or from a molecule that the method binds by under 3kT. They haven't been checked against measurements, and aren't rates of growth or etching.", "tables": [{"of": "From the gas over the saddle. It's for a free site and an ideal gas at 1 Torr, and holds while adsorbed molecules mostly desorb again. None is given where they would mostly fill the site.", "rates": [{"celsius": 25, "log10_per_second": {"r²SCAN+rVV10": -20.0, "rev-vdW-DF2": -21.1, "RPBE": -30.8}, "spread_in_decades": 1.1}, {"celsius": 250, "log10_per_second": {"r²SCAN+rVV10": -10.1, "rev-vdW-DF2": -10.7, "RPBE": -16.3}, "spread_in_decades": 0.6}, {"celsius": 600, "log10_per_second": {"r²SCAN+rVV10": -4.6, "rev-vdW-DF2": -4.9, "RPBE": -8.3}, "spread_in_decades": 0.3}]}, {"of": "From the path's start over the saddle. The molecule can desorb instead, so this doesn't rank gases by how readily they react.", "rates": [{"celsius": 25, "log10_per_second": {"r²SCAN+rVV10": -13.9, "rev-vdW-DF2": -12.7, "RPBE": null}, "spread_in_decades": 1.2}, {"celsius": 250, "log10_per_second": {"r²SCAN+rVV10": -2.5, "rev-vdW-DF2": null, "RPBE": null}}, {"celsius": 600, "log10_per_second": {"r²SCAN+rVV10": 3.7, "rev-vdW-DF2": null, "RPBE": null}}]}, {"of": "Backwards from the path's end over the saddle.", "rates": [{"celsius": 25, "log10_per_second": {"r²SCAN+rVV10": -23.0, "rev-vdW-DF2": -19.6, "RPBE": -15.0}, "spread_in_decades": 3.4}, {"celsius": 250, "log10_per_second": {"r²SCAN+rVV10": -7.2, "rev-vdW-DF2": -5.3, "RPBE": -2.7}, "spread_in_decades": 1.9}, {"celsius": 600, "log10_per_second": {"r²SCAN+rVV10": 1.2, "rev-vdW-DF2": 2.4, "RPBE": 3.9}, "spread_in_decades": 1.2}]}]}, "states": {"about": "All of these are r²SCAN+rVV10's, unless a key names another method. An atom's number is its place in the cell, and a bonded neighbour is any atom within about 1.3 times the sum of the covalent radii, which at a saddle can be a mere contact. Energies count from the surface before the step, with any arriving gas far away. An imaginary wavenumber is from DFT's curvature along a direction that the optimiser's model gave, so its size is a lower limit. Stiff vibrations are the harmonic ones above 1300 cm⁻¹, of the atoms around the reacting bonds alone. Atoms' moments are Hirshfeld's. Where a molecule has no bound empty level, its LUMO is a state of its box. A d band's centre is taken from 10 eV below the Fermi level to 5 eV above. The dipole is the whole cell's, and is positive where its positive end is on top.", "in_order": [{"state": "the surface before the step", "is": "a minimum", "bonded_neighbours_Å": {"Ru49": "9 Ru at 2.57 to 2.70"}, "bader_charges_e": {"Ru49": -0.06}, "work_function_eV": 5.15, "d_band_centres_from_the_fermi_level_eV": {"Ru49": -1.65}, "dipole_e_Å": 0.02}, {"state": "the arriving gas", "is": "a molecule of CHF₃", "lengths_Å": {"F67–C65": 1.34}, "stiff_vibrations_per_cm": [1378, 1383, 3103], "bonded_neighbours_Å": {"C65": "H66 1.09, F68 1.34, F67 1.34, F69 1.34", "F67": "C65 1.34"}, "bader_charges_e": {"C65": 1.93, "F67": -0.67}, "homo_lumo_gap_eV": {"r²SCAN+rVV10": 9.86}}, {"state": "the path's start", "is": "a minimum", "energy_eV": -0.28, "lengths_Å": {"F67–C65": 1.35, "Ru49–F67": 2.93}, "stiff_vibrations_per_cm": [1364, 1367, 3075], "bonded_neighbours_Å": {"Ru49": "9 Ru at 2.58 to 2.71", "C65": "H66 1.09, F68 1.33, F69 1.34, F67 1.35", "F67": "C65 1.35"}, "bader_charges_e": {"Ru49": -0.01, "C65": 1.9, "F67": -0.69, "sum over the atoms from the gas": -0.06}, "work_function_eV": 5.11, "dipole_e_Å": 0.04}, {"state": "the saddle", "is": "a saddle", "energy_eV": 1.4, "lengths_Å": {"F67–C65": 2.28, "Ru49–F67": 2.01}, "imaginary_wavenumber_per_cm": 155, "stiff_vibrations_per_cm": [1367, 2744], "bonded_neighbours_Å": {"Ru49": "F67 2.01, 9 Ru at 2.59 to 2.76", "C65": "H66 1.11, F69 1.28, F68 1.29", "F67": "Ru49 2.01"}, "bader_charges_e": {"Ru49": 0.26, "C65": 1.46, "F67": -0.66, "sum over the atoms from the gas": -0.37}, "moments_muB": {"cell": 0.41, "Ru49": -0.08, "C65": 0.34, "F67": 0.0}, "work_function_eV": 4.9, "dipole_e_Å": 0.15}, {"state": "the path's end", "is": "a minimum", "energy_eV": -0.8, "lengths_Å": {"F67–C65": 2.88, "Ru49–F67": 1.95}, "stiff_vibrations_per_cm": [3071], "bonded_neighbours_Å": {"Ru49": "F67 1.95, 9 Ru at 2.56 to 2.75", "C65": "H66 1.09, F68 1.37, F69 1.46, Ru64 2.09", "F67": "Ru49 1.95"}, "bader_charges_e": {"Ru49": 0.32, "C65": 0.84, "F67": -0.65, "sum over the atoms from the gas": -1.02}, "work_function_eV": 5.38, "dipole_e_Å": -0.12, "other_bonds_since_the_reactants": "Ru61–F69 and Ru64–C65 formed"}]}, "structures": {"about": "Positions in Å of the reacting groups and the atoms that hold them, with the vacuum along +z. The minima and saddles are r²SCAN+rVV10's. The slab is periodic in its plane, so two bonded atoms may be printed a cell apart.", "the path's start": "Ru49 1.35 0.78 12.31; Ru61 -1.36 0.78 12.31; Ru64 0.00 -1.57 12.30; C65 0.04 0.10 15.70; H66 0.01 -0.90 15.26; F67 1.11 0.78 15.23; F68 0.12 0.05 17.03; F69 -1.07 0.78 15.36", "the saddle": "Ru49 1.35 0.80 12.34; Ru61 -1.38 0.79 12.29; Ru64 -0.03 -1.59 12.31; C65 0.38 -0.80 15.29; H66 0.75 -1.00 14.26; F67 1.46 0.97 14.35; F68 0.73 -1.57 16.26; F69 -0.68 -0.14 15.54", "the path's end": "Ru49 1.38 0.79 12.31; Ru61 -1.36 0.78 12.31; Ru64 -0.03 -1.54 12.35; C65 -0.40 -1.12 14.37; H66 0.47 -1.00 15.02; F67 1.64 0.92 14.23; F68 -1.28 -1.98 14.96; F69 -1.08 0.17 14.48"}, "notes_on_the_results": {"doubts": ["Another proposed path, which might be lower, came to nothing in DFT. It reacted in another way first.", "The single point of the saddle, whose energy is the one used, lies 0.08 eV below the run that made its structure, so the two are probably in different electronic states."]}, "run_times": ["search for the step's paths with the learned potential PET-MAD and D3(BJ) (69 atoms): 2,891 s on 16 vCPUs (AMD EPYC).", "starts for a second search with the learned potential PET-MAD and D3(BJ) (69 atoms): 187 s on 8 vCPUs (AMD EPYC).", "searches for saddles and their ends with a learned potential, and not DFT (69 atoms): 127 s on one shared H100.", "single points on a second search's paths with the learned potential PET-MAD and D3(BJ) (69 atoms): 29 s on 4 vCPUs (Intel Xeon).", "r²SCAN+rVV10 relaxation, with the learned potential PET-MAD choosing the steps, 8 runs (64 to 69 atoms): 136 to 401 s each on 16 vCPUs (AMD EPYC, AMD EPYC 9755, Intel Xeon 6975P-C).", "r²SCAN+rVV10 single point, with a search for lower electronic states, 11 runs (64 to 69 atoms): 766 to 2,237 s each on 16 vCPUs (AMD EPYC, AMD EPYC 9755, Intel Xeon, Intel Xeon 6975P-C).", "r²SCAN+rVV10 relaxation of a molecule in the DFT code, with the learned potential PET-MAD choosing the steps (5 atoms): 20 s on 8 vCPUs (AMD EPYC).", "r²SCAN+rVV10 single point of a molecule in the DFT code, with a search for lower electronic states (5 atoms): 22 s on 8 vCPUs (AMD EPYC).", "r²SCAN+rVV10 search for saddles and their ends in the DFT code, with the learned potential PET-MAD choosing the steps, 2 runs (69 atoms): 12,505 to 55,409 s each on 16 vCPUs (Intel Xeon).", "rev-vdW-DF2 single point, with a search for lower electronic states, 2 runs (64 to 69 atoms): 242 to 603 s each on 16 vCPUs (AMD EPYC, AMD EPYC 9755).", "RPBE single point, with a search for lower electronic states, 2 runs (64 to 69 atoms): 275 to 609 s each on 16 vCPUs (AMD EPYC, AMD EPYC 9755).", "rev-vdW-DF2 single point of a molecule in the DFT code, with a search for lower electronic states (5 atoms): 11 s on 8 vCPUs (AMD EPYC).", "RPBE single point of a molecule in the DFT code, with a search for lower electronic states (5 atoms): 7 s on 8 vCPUs (AMD EPYC).", "rev-vdW-DF2 single points on 3 structures in the DFT code, with a search for lower electronic states (69 atoms): 1,809 s on 16 vCPUs (Intel Xeon).", "RPBE single points on 3 structures in the DFT code, with a search for lower electronic states (69 atoms): 2,717 s on 16 vCPUs (Intel Xeon).", "r²SCAN+rVV10 force constants by finite differences in the DFT code, 4 runs (64 to 69 atoms): 278 to 3,661 s each on 16 vCPUs (AMD EPYC, Intel Xeon).", "r²SCAN+rVV10 force constants by finite differences in the DFT code (5 atoms): 59 s on 8 vCPUs (AMD EPYC)."]}